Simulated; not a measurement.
{"formula": "Fe4RhAl5", "space_group": "Pmmm", "property": "Bader charges", "method": {"name": "r²SCAN, with Bader's analysis of the density", "program": "our DFT code", "known_error": "In our tests on over 100 crystals, our DFT code's and VASP's mean charges of an element differed by 0.01 e in the median, and by about 0.3 e at most, in perchlorates, where our DFT code's match a calculation with all the electrons."}, "notes": ["Sites are numbered by element in the order of the structure's list, and are given only where an element's atoms differ by 0.05 e or more.", "A Bader charge is not an oxidation state: in a salt it's usually smaller, and in an alloy it also counts how the atoms share the space.", "Our own script averages the atoms' charges, and gives any maximum of the density on a bond between two like atoms of a non-metal or metalloid to those atoms.", "Electrons between the atoms, as in an electride, count as an atom's unless the density has a maximum there.", "The remaining notes are on the crystal's structure and ground state.", "r²SCAN puts the magnetic metals Cr, Fe and Co too low in energy beside many of their compounds, so one that has been made can seem unstable, most of all where that element is among its competing phases.", "r²SCAN can give a metal moments that are too large, or that the real one lacks, and can choose the wrong order."], "values": {"mean_charges_e": {"Fe": -1.46, "Rh": -2.28, "Al": 1.63}, "charges_of_unlike_sites_e": {"Al1": 1.27, "Al2": 1.72, "Al3": 1.71}, "mean_basin_volumes_Å3": {"Fe": 17.4, "Rh": 22.6, "Al": 6.8}}, "structure": {"cell": {"a": 2.932, "b": 3.152, "c": 13.673}, "sites": [["Fe", "2q", 0, 0, 0.212], ["Fe", "2q", 0, 0, 0.3956], ["Rh", "1a", 0, 0, 0], ["Al", "1h", 0.5, 0.5, 0.5], ["Al", "2t", 0.5, 0.5, 0.1056], ["Al", "2t", 0.5, 0.5, 0.3022]], "relaxed_in": "r²SCAN", "starting_structure": "a calculated one from the Alexandria database"}, "ground_state": {"method": "r²SCAN", "program": "our DFT code", "energy_above_hull_meV_per_atom": 46, "magnetic_order": "antiferromagnetic"}, "notes_on_the_results": {"notes": ["The remaining notes are on the crystal's structure and ground state.", "The crystal's relaxation began in space group P4/mmm with 10 atoms in the primitive cell, and didn't keep that symmetry."]}, "run_times": {"this_property": ["Our DFT code, r²SCAN single point with Bader charges (20 atoms, 392 k-points, spin-polarised): 76 s on 16 vCPUs (AMD EPYC)."]}}